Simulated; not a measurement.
{"compound": "C9H20BN", "formula": "C9H20BN", "g_per_mol": 153.1, "smiles": "[BH3-][N+]12CCCCC1CCCC2", "crystal": "The start is a measured structure (at 180 K, Tham and White, 1994, doi:10.1107/S0108270194005299; COD 2010244). As it's used here, it's in Pnma and is made of molecules, with 4 C9H20BN in a primitive cell.", "method": "Plane-wave PAW DFT in VASP 6.6.1, at 520 eV, without spin–orbit coupling. rev-vdW-DF2 relaxed the crystal, with its cell and in its starting symmetry unless a mode at Γ proved clearly unstable, and the free molecule. r²SCAN-D4, r²SCAN+rVV10 and, in all but the dearest crystals, PBE0-D4 are single points on those structures. The compound is taken to stay this crystal and to evaporate whole: melting, other crystal forms, the loss of a ligand and decomposition weren't calculated, so a value doesn't show that it can be sublimed. Each molecule is in a cube that keeps it over 9 Å from its images, with a dipole correction. The crystal's k-mesh is 3×2×2 for its energies, in a primitive cell of 6.1×11.7×13.4 Å, and repeats over at least 10.5 Å for its relaxation. PBE0's exact exchange is cut off at 7 Å in both phases. No larger or smaller molecule was tried in the vapour. Every method shares rev-vdW-DF2's harmonic vibrations. The crystal has no thermal expansion or disorder, which overstates the entropy of sublimation and the pressure. The gas is ideal, with one conformer and any mirror image. Above its melting point the real pressure is the liquid's, which is lower. The vibrations come from finite differences, of 0.007 Å in the gas and 0.007 Å in the crystal, in a cell of 248 atoms at one k-point, with Phonopy and no dipole–dipole correction. Imaginary modes count as real, and none as under 8 cm⁻¹. By our own approximation, each group that can turn has a weak further spring, so that its entropy tends to a free rotor's and doesn't grow without limit.", "known_errors": ["In a check against measurements, rev-vdW-DF2 met our marks for enthalpies and temperatures, but missed our mark for changes between like compounds. They're mostly halides, carbonyls, cyclopentadienyls and β-diketonates, with no amide or alkoxide. Some vibrations, single points and gases' shapes were redone after its first scores.", "On 69 measured crystals the enthalpy's mean error was 13% in rev-vdW-DF2, 13% in r²SCAN-D4, 19% in r²SCAN+rVV10 and 11% in PBE0-D4, with biases of +8%, +3%, +17% and +3%. Part of that is the measurements', as two of one compound differ by 13% on average, in the 39 that have several. In rev-vdW-DF2 the change between 92 like pairs was off by 14 kJ/mol (81% of its mean size), with the right sign in 40 of the 53 changes of 10 kJ/mol or more.", "On 29, the kelvins at which a measured pressure is reached were off by 8%, 12%, 8% and 12%, in that order of methods, and the pressures by a mean 1.0, 1.6, 1.0 and 1.7 powers of ten. For the 16 metal-organics, hypothetical packings included, log10 of the calculated pressure over the measured one averaged +1.2, +1.9, +0.1 and +2.4, and 9 M(acac)3's entropies of sublimation were 12 to 20% too high, which r²SCAN+rVV10's high enthalpies offset.", "Hypothetical packings were off by 24% in 25 enthalpies and 15% in 6 temperatures, in rev-vdW-DF2. The worst temperature, ZrBr4's, was off by -44%.", "A second DFT program, our DFT code, repeated 44 early crystals' static energies on the same structures. It differed by a mean 1.5% in r²SCAN+rVV10, but was always lower in rev-vdW-DF2: by 4 to 7% for compounds with carbon, and by up to 18% for halides.", "In small crystals, 680 eV (six tested) or finer grids (five) moved the static energies by 0.6% at most. Another 3 Å on the least vacuum and the mesh's least repeat (eleven) moved them by up to 0.3%, or 2% in SbI3. A larger cell for the vibrations moved six crystals' entropies by up to 1.6%, and their lowest optical modes by up to 7%, but in 39 whose first cell had forces of over 0.04 eV/Å it moved the entropy by up to 6%, and in 17 of those a low mode by 10 to 58%. ", "For a random 30 early molecules of over 35 atoms, a longer search of the gas's shapes, from another seed, gained at most 0.6 kJ/mol (0.3% of the static energy). "], "spin": {"net_unpaired_electrons": "0", "about": "No other spin of the crystal's own molecule was calculated."}, "sublimation": [{"change": "C9H20BN, crystal → C9H20BN, gas", "static_energy_kJ_per_mol": {"rev-vdW-DF2": 98.8, "r²SCAN-D4": 87.8, "r²SCAN+rVV10": 99.5, "PBE0-D4": 84.4, "range": "15.1 kJ/mol, 16% of their mean size"}, "enthalpy_at_298_K_kJ_per_mol": {"rev-vdW-DF2": 93.7, "r²SCAN-D4": 82.7, "r²SCAN+rVV10": 94.4, "PBE0-D4": 79.3, "range": "15.1 kJ/mol, 17% of their mean size"}, "entropy_at_298_K_and_1_bar_J_per_mol_K": 194, "zero_point_change_kJ_per_mol": -3.2}], "vapour_pressure_over_the_crystal": {"°C": [25, 50, 100, 150], "log10_Pa": {"rev-vdW-DF2": [0.0], "r²SCAN-D4": [0.6, 1.8, 4.9], "r²SCAN+rVV10": [-1.4, -0.1, 1.9, 3.4], "PBE0-D4": [1.2, 2.3, 4.0, 5.3]}, "K_at_which_it_is_133_Pa_(1_Torr)": {"rev-vdW-DF2": 377, "r²SCAN-D4": 332, "r²SCAN+rVV10": 379, "PBE0-D4": 319, "range": "60 K, 17% of their mean size"}}, "parts_of_the_first_static_energy_kJ_per_mol": {"parting_the_rigid_molecules_in_rev-vdW-DF2": 100.1, "their_relaxing_in_the_gas_in_rev-vdW-DF2": -1.3, "the_D4_term_of_r²SCAN-D4": 47.4, "the_D4_term_of_PBE0-D4": 75.8}, "in_rev-vdW-DF2": {"mean_bonds_Å": {"measured": {"B–N": 1.638}, "relaxed_crystal": {"B–N": 1.631}, "gas": {"B–N": 1.652}}, "crystal": {"density_g_per_cm3": 1.076, "short_contacts_between_molecules_Å": {"B···H": 2.5, "H···H": 2.25, "C···B": 3.55}, "lowest_optical_modes_at_Γ_cm-1": "32 36 49 51 55 55 62 63 72 73 76 78", "space_group": "Pnma", "hall_symbol": "-P 2ac 2n", "cell_Å_and_degrees": [13.368, 11.654, 6.065, 90.0, 90.0, 90.0], "fractional_sites": "N 0.6692 0.2500 0.0835; C 0.5865 0.4657 0.2756; C 0.6761 0.4665 0.1185; C 0.5219 0.3593 0.2357; C 0.7334 0.3537 0.1304; C 0.5839 0.2500 0.2514; B 0.6371 0.2500 0.8241; H 0.5889 0.3358 0.7822; H 0.7172 0.2500 0.7238; H 0.6135 0.4631 0.4481; H 0.5419 0.5447 0.2573; H 0.6505 0.4814 0.9483; H 0.7283 0.5366 0.1603; H 0.4843 0.3635 0.0738; H 0.4631 0.3534 0.3628; H 0.7647 0.3421 0.2978; H 0.7952 0.3512 0.0105; H 0.6219 0.2500 0.4138"}, "gas": {"C9H20BN": {"search": "The learned potential OrbMol-v2 relaxed 16 shaken starts, with any groups turned, and no other isomer tried. DFT relaxed the shape that it has in the crystal's start, and the potential's lowest. They ended within 0.3 kJ/mol.", "dipole_D": 4.48, "symmetry_within_0.3_Å": {"symmetry_number": 1}, "lowest_modes_cm-1": "122 144 160 260 293 300 327 346 352 405 424 427", "structure_Å": "N -0.566 0.327 -0.082; C -0.184 -1.612 2.144; C 1.880 1.020 -1.629; C -1.504 -0.862 1.947; C 0.562 1.771 -1.829; C 0.577 -1.720 0.821; C 1.621 -0.388 -1.089; C -1.279 0.466 1.238; C -0.290 1.726 -0.568; C 0.772 -0.351 0.178; B -1.558 -0.439 -1.158; H -0.995 -0.501 -2.231; H -2.547 0.277 -1.201; H -1.814 -1.546 -0.734; H 0.442 -1.068 2.877; H -0.370 -2.612 2.567; H 2.514 1.572 -0.909; H 2.444 0.973 -2.575; H -2.207 -1.473 1.364; H -1.978 -0.649 2.919; H -0.001 1.338 -2.667; H 0.751 2.830 -2.069; H 0.041 -2.376 0.117; H 1.576 -2.157 0.987; H 1.115 -1.008 -1.845; H 2.574 -0.885 -0.837; H -0.660 1.130 1.873; H -2.231 0.972 1.025; H 0.226 2.260 0.253; H -1.270 2.197 -0.731; H 1.283 0.306 0.916"}}}, "doubts": ["Some of these results are doubtful; see the notes after them."], "notes_on_the_results": {"doubts": ["One k-point may be too few for the crystal's vibrations (its gap is 5.6 eV, and their cell has forces of up to 0.05 eV/Å), so the entropy and its lowest modes are less sure."]}, "run_times": ["r²SCAN single point on a molecule, to choose its spin, in VASP (31 atoms): 41 s on 16 vCPUs (AMD EPYC).", "rev-vdW-DF2 relaxation of a crystal and its cell in VASP (124 atoms): 221 s on 16 vCPUs (AMD EPYC).", "rev-vdW-DF2 force constants of a crystal by finite differences in VASP, 3 runs (248 atoms): 1,848 to 2,766 s each on 32 vCPUs (AMD EPYC, Intel Xeon).", "phonons and free energies from the force constants, in Phonopy (124 atoms): 5 s on 4 vCPUs (AMD EPYC).", "single points on a crystal, up to r²SCAN+rVV10, in VASP (124 atoms): 348 s on 16 vCPUs (AMD EPYC).", "single points on a crystal, up to PBE0, in VASP (124 atoms): 3,757 s on 16 vCPUs (AMD EPYC).", "rev-vdW-DF2 single point on a molecule in its crystal's shape, in VASP (31 atoms): 96 s on 16 vCPUs (AMD EPYC).", "a search of a molecule's shapes, with the learned potential OrbMol-v2 (31 atoms): 22 s on 8 vCPUs (Intel Xeon).", "rev-vdW-DF2 relaxation of a molecule in VASP, 2 runs (31 atoms): 146 to 159 s each on 16 vCPUs (AMD EPYC).", "rev-vdW-DF2 force constants of a molecule by finite differences in VASP, 2 runs (31 atoms): 1,243 to 1,908 s each on 16 vCPUs (AMD EPYC).", "single points on a molecule, up to r²SCAN+rVV10, in VASP (31 atoms): 184 s on 16 vCPUs (AMD EPYC).", "single points on a molecule, up to PBE0, in VASP (31 atoms): 93 s on 16 vCPUs (AMD EPYC)."]}